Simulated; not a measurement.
{"formula": "Sr2UO2N2", "space_group": "I4/mmm", "property": "relaxed structure and formation energy", "method": {"name": "r²SCAN", "program": "dft", "known_error": "On compounds of Pa to Cm in our tests, with or without rVV10, it missed over 50 measured formation enthalpies by 0.07 to 0.08 eV per atom and 147 volumes by 2.2% on average. Its competing phases and elements may have used any of our builds. Put on one zero, their energies agreed within 0.13 meV per atom in nine of ten, but about one magnetic run in fifty ended in another state."}, "notes": ["A learned potential took the relaxation's first steps, and DFT finished it. No distortion of lower symmetry was looked for, except any that an order of spins or orbitals brings, so the crystal may be unstable against one.", "The values with spin–orbit coupling rest on a further run, with no atom moved. All the others leave it out. With Pa to Cm we haven't tested the coupling's effect on the formation energy against measurement, and it can differ much between functionals and between programs.", "The hull is built from a list of measured and predicted phases of these elements, in the same method. Most of those were relaxed by a learned potential and then loosely by DFT, which in a few left the potential's cell as it was.", "In our tests the cohesive energies of Th to Cm missed by up to 1 eV per atom.", "Our list of phases has no other structure of this formula, so none was compared.", "In our tests against measurement, r²SCAN bound U₂N₃ too strongly, by 0.12 to 0.15 eV per atom, though it had UN's formation energy right.", "Uranium has no stable isotope, so this crystal is radioactive.", "The gap in r²SCAN is typically 20 to 30% too narrow, by our tests.", "With spin–orbit coupling a gap in r²SCAN is usually too narrow, so it needn't be nearer the real one than the gap without."], "values": {"formation_energy_eV_per_atom": -2.338, "energy_above_hull_meV_per_atom": 30, "cohesive_energy_eV_per_atom": 5.81, "band_gap_eV": 1.27, "gap_is_direct": true, "least_direct_gap_eV": 1.27, "density_g_per_cm3": 6.77, "volume_Å3_per_atom": 16.58, "magnetic_order": "none", "formation_energy_with_spin_orbit_eV_per_atom": -2.37, "band_gap_with_spin_orbit_eV": 0.86, "least_direct_gap_with_spin_orbit_eV": 1.08, "dimensions_of_bonding": 3, "is_polar": false, "nearest_neighbours_Å": {"U–N": 2.11, "U–O": 2.18, "Sr–O": 2.41}, "neighbours": {"Sr": "5 O (1 at 2.41 and 4 at 3.00 Å) and 4 N at 2.84 Å", "U": "4 N at 2.11 Å and 2 O at 2.18 Å [UN₄O₂ octahedron]", "O": "1 U at 2.18 Å and 5 Sr (1 at 2.41 and 4 at 3.00 Å)", "N": "2 U at 2.11 Å (180° apart) and 4 Sr at 2.84 Å"}, "shortest_distances_of_other_pairs_Å": {"Sr–U": 3.54, "Sr–Sr": 3.81}, "lowest_mixture_of_other_formulas": [{"formula": "SrO", "space_group": "Fm-3m", "share_of_atoms": 0.571, "formation_energy_eV_per_atom": -2.976, "structure_is_from": "the Materials Project"}, {"formula": "UN2", "space_group": "Fm-3m", "share_of_atoms": 0.429, "formation_energy_eV_per_atom": -1.558, "structure_is_from": "the Materials Project"}], "energy_above_that_mixture_meV_per_atom": 30}, "structure": {"cell": {"a": 4.227, "c": 12.993}, "sites": [["Sr", "4e", 0, 0, 0.3535], ["U", "2a", 0, 0, 0], ["O", "4e", 0, 0, 0.168], ["N", "4c", 0, 0.5, 0]], "relaxed_in": "r²SCAN", "before_relaxation": {"source": "a calculated one from the Alexandria database", "space_group": "I4/mmm", "cell": {"a": 4.265, "c": 13.018}, "sites": [["Sr", "4e", 0, 0, 0.3543], ["U", "2a", 0, 0, 0], ["O", "4e", 0, 0, 0.1677], ["N", "4c", 0, 0.5, 0]]}}, "notes_on_the_results": {"notes": ["Through its 5 O and 4 N, Sr shares faces with 5 Sr and 4 U, edges with 4 Sr, and corners with 8 Sr and 1 U. Through its 2 O and 4 N, U shares faces with 8 Sr, and corners with 2 Sr and 4 U (U–N–U 180°).", "The formation energy is relative to fcc Sr (ferromagnetic in r²SCAN, unlike the real metal; the moments lower that metal by about 8 meV per Sr atom), α-U, O₂ molecules and N₂ molecules.", "No moments survive from a start with parallel spins.", "The band gap is direct, at the zone-boundary point k = (0.5, 0.5, 0). Here k is in the reciprocal axes of the conventional cell."]}, "run_times": {"relaxation_and_ground_state": ["The learned potential PET-OMat, first guess at the structure, which DFT may not use (7 atoms): 7 s on 4 vCPUs (AMD EPYC).", "r²SCAN single point, 3 runs (7 atoms): from 8 s (72 k-points, spin-polarised) to 9 s (75 k-points) on 4 vCPUs (Intel Xeon), summing to 25 s.", "r²SCAN relaxation (7 atoms, 72 k-points, 9 steps): 38 s on 4 vCPUs (Intel Xeon).", "r²SCAN single point with band energies, 2 runs (7 atoms, 72 k-points): 8 s (bands at 60 k-points) and 8 s (bands at 4 k-points) on 4 vCPUs (Intel Xeon).", "r²SCAN+SOC single point with band energies (7 atoms, 75 k-points, bands at 8 k-points): 10 s on 4 vCPUs (Intel Xeon).", "r²SCAN+SOC single point with band energies (7 atoms, 75 k-points, with a search for the band edges over many further k-points): 5 s on 16 vCPUs (AMD EPYC).", "Together these used 7.7 vCPU-minutes."]}}